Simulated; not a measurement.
{"formula": "Sc3NiAu2Zn3", "space_group": "P-62m", "property": "plasma frequency and Fermi velocity", "method": {"name": "r²SCAN", "program": "The DFT code and BoltzTraP2 26.3.1", "known_error": "In our tests on 28 metals, its plasma frequencies missed the measured ones by 13% in the median and were mostly too high, most of all in the magnets Fe and FeSn, at 1.7 and 2.6 times the measured."}, "notes": ["BoltzTraP2 interpolated the bands from 1750 irreducible k-points. The sums over the Fermi surface are at 300 K, without spin–orbit coupling. The plasma frequency is Drude's, unscreened. All electrons are taken to have one mean free path λ, which isn't calculated. Correlations that make electrons heavier are left out."], "values": {"plasma_frequency_eV": 4.66, "rms_fermi_velocity_1e5_m_per_s": 4.7, "resistivity_times_mean_free_path_1e-16_ohm_m2": 11.6, "lowest_plasma_frequency_eV": 4.1, "highest_plasma_frequency_eV": 5.63, "resistivity_times_mean_free_path_along_best_axis_1e-16_ohm_m2": 7.51, "resistivity_times_mean_free_path_along_worst_axis_1e-16_ohm_m2": 15.9}, "structure": {"cell": {"a": 6.934, "c": 3.724}, "sites": [["Sc", "3f", 0.3928, 0, 0], ["Ni", "1a", 0, 0, 0], ["Au", "2d", "1/3", "2/3", 0.5], ["Zn", "3g", 0.7646, 0, 0.5]], "relaxed_in": "r²SCAN", "starting_structure": "a calculated one from the Open Quantum Materials Database"}, "ground_state": {"method": "r²SCAN", "program": "dft", "energy_above_hull_meV_per_atom": 5, "magnetic_order": "none"}, "notes_on_the_results": {"notes": ["The plasma frequency is 4.10 eV in the ab plane and 5.63 along c, with a root mean square of 4.66. On their own k-mesh, these sums have 0.65 states per eV and atom at the Fermi level.", "The resistivity times λ is 15.9 × 10⁻¹⁶ Ω m² in the ab plane and 7.51 along c, with a harmonic mean of 11.6."]}, "run_times": {"this_property": ["r²SCAN single point with band energies (9 atoms, 396 k-points, bands at 56 k-points): 33 s on 4 vCPUs (Intel Xeon).", "r²SCAN single point with band energies, 9 runs (9 atoms, 396 k-points): from 7 s (bands at 140 k-points) to 47 s (bands at 875 k-points) on 16 vCPUs, summing to 3.1 min.", "BoltzTraP2, band interpolation and Boltzmann transport, 5 runs (9 atoms): from 5 s (6 bands, 56 irreducible k-points) to 27 s (7 bands, 1,750 irreducible k-points) on 4 vCPUs (AMD EPYC), summing to 56 s.", "Together these used 55 vCPU-minutes."]}}